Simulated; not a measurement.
{"formula": "Ni2NbSn", "space_group": "Fm-3m", "property": "phonon spectrum", "method": {"name": "harmonic phonons by finite displacements in r²SCAN", "program": "Our DFT code for the forces and phonopy 4.13 for the interpolation, with our own scripts for the force constants and sums", "known_error": "In our tests of r²SCAN, 11 of 136 crystals with a measured structure had an imaginary mode, and in 7 crystals whose lowest mode was at 20i to 73i cm⁻¹, VASP's lay within 9 cm⁻¹ of it."}, "notes": ["The force constants are from frozen waves at 6 distinct wavevectors, on a superlattice that is at least 12 Å across.", "The electrons are smeared by 0.15 eV, which weakens any anomaly that comes from the Fermi surface.", "The zone's boundary is listed only where a wave doubles the cell.", "In a metal an imaginary mode can depend on the functional: in our test on a compound without moments, one of about 70i cm⁻¹ in r²SCAN was a real 75 in PBEsol.", "The k-points can move a metal's low modes far: in our tests a denser mesh raised one by half in one metal, and made a large imaginary one real in another.", "The dispersion's lines are in the reciprocal axes of the conventional cell, and run from Γ up to the wave that doubles the primitive cell. A point with * is interpolated, which is least sure for the lowest branches, and can make a real mode imaginary.", "A negative frequency is an imaginary one.", "The values leave out spin–orbit coupling.", "The remaining notes are on the crystal's structure and ground state.", "A real form can lie above another if it is made at high pressure or temperature. DFT can also misrank two forms, as r²SCAN puts rutile above anatase, and hcp Co above bcc."], "caution": "Some of these results are doubtful; see the notes after them.", "values": {"has_imaginary_modes": true, "most_imaginary_frequency_cm-1": -56, "most_imaginary_at": "X", "highest_frequency_cm-1": 222, "optical_frequencies_at_gamma_cm-1": [117, 117, 117, 150, 150, 150, 188, 188, 188], "frequencies_at_zone_boundary_cm-1": {"X": [-56, -56, 87, 102, 129, 129, 130, 131, 131, 211, 222, 222], "L": [64, 72, 72, 75, 93, 93, 169, 169, 177, 178, 191, 191]}, "dispersion_cm-1": {"(ζ, 0, 0)": {"ζ = 0": [0, 0, 0, 117, 117, 117, 150, 150, 150, 188, 188, 188], "ζ = 1/4*": [38, 38, 66, 102, 102, 117, 152, 154, 154, 183, 195, 195], "ζ = 1/2": [54, 54, 84, 84, 108, 111, 146, 154, 154, 183, 209, 209], "ζ = 3/4*": [-34, -34, 96, 107, 107, 108, 137, 146, 146, 201, 219, 219], "ζ = 1": [-56, -56, 87, 102, 129, 129, 130, 131, 131, 211, 222, 222]}, "(ζ, ζ, 0)": {"ζ = 0": [0, 0, 0, 117, 117, 117, 150, 150, 150, 188, 188, 188], "ζ = 1/4*": [38, 51, 83, 90, 101, 121, 152, 154, 158, 186, 191, 200], "ζ = 1/2": [40, 42, 58, 94, 118, 123, 142, 153, 175, 184, 193, 213], "ζ = 3/4*": [-31, 20, 87, 92, 105, 113, 128, 136, 164, 211, 212, 215], "ζ = 1": [-56, -56, 87, 102, 129, 129, 130, 131, 131, 211, 222, 222]}, "(ζ, ζ, ζ)": {"ζ = 0": [0, 0, 0, 117, 117, 117, 150, 150, 150, 188, 188, 188], "ζ = 1/8*": [29, 29, 61, 100, 114, 114, 151, 154, 154, 189, 189, 192], "ζ = 1/4*": [51, 51, 64, 107, 107, 115, 143, 162, 162, 191, 191, 194], "ζ = 3/8*": [44, 66, 66, 98, 98, 110, 156, 168, 168, 189, 191, 191], "ζ = 1/2": [64, 72, 72, 75, 93, 93, 169, 169, 177, 178, 191, 191]}}, "density_of_states": {"bin_width_cm-1": 20, "percent_of_modes": [1, 3, 9, 7, 9, 16, 8, 13, 7, 11, 14, 1], "percent_imaginary": 3.7}, "mean_frequency_cm-1": null, "zero_point_energy_meV_per_atom": null, "vibrational_entropy_J_per_K_mol_atoms": null, "isochoric_heat_capacity_J_per_K_mol_atoms": null}, "structure": {"cell": {"a": 6.149}, "sites": [["Ni", "8c", 0.25, 0.25, 0.25], ["Nb", "4a", 0, 0, 0], ["Sn", "4b", 0.5, 0.5, 0.5]], "relaxed_in": "r²SCAN", "starting_structure": "a measured one from the Crystallography Open Database"}, "ground_state": {"method": "r²SCAN", "program": "our DFT code", "energy_above_hull_meV_per_atom": 88, "magnetic_order": "none"}, "notes_on_the_results": {"notes": ["The imaginary modes weren't calculated again with more k-points, although too few can make one where the bands are steep.", "There are imaginary modes at 2 of the 6 wavevectors that were calculated. The lowest calculated mode is 56i cm⁻¹ at X. It has 75% of its kinetic energy on Ni and 24% on Sn, and moves the atoms mostly across the wavevector. Ni moves furthest. So the crystal, as calculated, would distort at 0 K, unless zero-point motion prevents it. Heat can make such a structure stable, which harmonic phonons can't show.", "The sums over the modes don't count as values, since they need every mode to be real. With every imaginary mode, which is 3.7% of all, taken as a real one of the same size, the sums over the zone give a mean frequency of 128 cm⁻¹, a zero-point energy of 23.8 meV per atom, and at 298 K an entropy of 41.0 and a heat capacity of 24.0 J/(K·mol of atoms).", "The remaining notes are on the crystal's structure and ground state.", "Another structure of this formula, one from Alexandria in space group P6_3/mmc, lies 47 meV per atom below the crystal."]}, "run_times": {"this_property": ["Our DFT code, r²SCAN single point (4 atoms, 3,456 k-points): 8 s on 4 vCPUs (AMD EPYC).", "Our DFT code, r²SCAN single point, 11 runs: from 27 s (4 atoms, 3,456 k-points) to 2.5 min (16 atoms, 864 k-points) on 16 vCPUs (AMD EPYC), summing to 15 min.", "phonopy, phonon spectrum and thermal properties from given force constants (4 atoms): 2 s on 4 vCPUs (Intel Xeon).", "phonopy, phonon density of states from given force constants (4 atoms): 2 s on 4 vCPUs (Intel Xeon).", "phonopy, phonon dispersion from given force constants (4 atoms): 2 s on 4 vCPUs (Intel Xeon).", "Together these used 3.9 vCPU-hours."]}}